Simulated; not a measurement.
{"what": "The passage of one K atom through monolayer InSe with no defect.", "series": ["Metals through monolayer InSe with no defect (the metal changes)", "K through openings in monolayer InSe (the opening changes)", "K through sheets with no defect (the sheet changes)"], "method": "Plane-wave PAW DFT in our DFT code, with a smooth cutoff about 450 eV, Gaussian smearing of 0.01 eV, a dipole correction and a search for lower electronic states at each minimum and top. Structures, and every value that names no other method, are from r²SCAN+rVV10 on Γ alone, at its own lattice constant. The values of HSE06+rVV10, rev-vdW-DF2, RPBE are single points at those structures, and not their own minima or saddles. HSE06's rVV10 has our DFT code's own fitted damping. RPBE has no dispersion. VASP 6.6.1 repeated r²SCAN+rVV10's single points with its own PAW datasets, at 600 eV. Each value under energies includes the change that r²SCAN+rVV10 gave on a Γ-centred 3×3 k-mesh. The periodic cell is neutral, with one guest, and the sheet free-standing, with no substrate, metal film or field. Energies are static, with no zero-point or thermal terms, and with collinear spin and no spin–orbit coupling.", "search": "The learned potential PET-MAD-S 1.6 proposed the structures: it dropped the atom on up to ten spots of each face (or of one, where they're alike) and put it at 16 random places in the sheet, all within 2.9 Å of the cell's middle, and relaxed 4 ways through, of which 1 had its minima relaxed in DFT. The minima and tops given here were then relaxed in r²SCAN+rVV10, with every atom free and the cell fixed, the tops by a climbing elastic band. The atom was also dropped on any of the usual sites that those lacked in r²SCAN+rVV10 itself. The path is the lowest over all those hops, which may be joined through copies by symmetry. Hops that looked far lower than the highest weren't climbed. No path was tried on which the atom stays behind in place of one of the sheet's, so a lower route may exist. The landings and the path were chosen on the coarser k-mesh. In choosing the deepest minimum, one more within 0.15 eV of the lowest was also compared on the finer one.", "lab_check": "The barriers are unchecked, as we found no measured one for a metal's passage through a known opening. Against related measurements, mostly on supported sheets or bulk crystals, r²SCAN+rVV10 missed two of our marks. Taking a top under the free atom's energy plus 0.3 eV as passable, it gave 4 of 5 reported outcomes (3 of them inferred with DFT's help), but not the only one that was blocked, Au at bilayer silica. For K on graphene it gave a binding 46% (0.46 eV) stronger, and a height just over 7% lower, than those on graphite, against marks of 25% and 7%. It met our marks on 6 bond lengths in graphene's holes (1.2% off on average; 4 are EXAFS fits of N-doped carbon powders) and on adatoms' sites and magnetism (5 of 6 right, but not Co's site).", "known_errors": "The search can miss a lower path or minimum. A second one, with other random starts and twice the effort, moved 5 of 58 random cases' barriers by over 0.1 eV: one down by 0.4 eV (53%), and four up by 8 to 14%. Another learned potential led DFT to a barrier over 0.1 eV lower in 2 of 27 (by 4 to 5%), and to such a deeper minimum in 1 of 28 (by 7% of its binding). Cells about twice as large moved 10 barriers by 0.05 eV on average (1.5% of their mean, but 45% of the smallest), and their binding energies by up to 7%, though the cases that depend most on the k-mesh weren't among them. In 4 cases VASP, on the same structures, differed by up to 0.02 eV in the barrier (at most 8%) and up to 0.13 eV in the binding energy (29% of that one).", "definitions": "A minimum counts if the guest has pulled none of the sheet's atoms from its place, or else only where no other was found. A landing is the lowest such one that an atom dropped from that side relaxed into, which can lie within the sheet, or at which the proposed paths stopped at over 3.2 Å from the middle on that side, if the way from there has the same top. A barrier is the path's top over that landing, so it leaves out the energy to get away again afterwards. The binding energy is the free atom's and the empty sheet's, less that of the deepest minimum that counts, which needn't lie on the path. A height is over the sheet's middle plane, as that lies about the atom. The solid metal is bcc K. An atom is out of its place if it has lost over half of its bonds or, except at a landing, if the guest has taken its site. Such exchanges weren't searched for, and can lie much deeper.", "doubts": ["Some of these results are doubtful; see the notes after them."], "empty_sheet": {"cell": "In32Se32", "unstrained_lattice_constant_A": 4.007, "faces_are_alike": true, "widest_straight_channel_radius_to_the_nuclei_A": 2.31, "cell_moment_muB": {"r²SCAN+rVV10": 0.0, "HSE06+rVV10": 0.0, "rev-vdW-DF2": 0.0, "RPBE": 0.0, "r²SCAN+rVV10 in VASP": 0.0}, "highest_filled_and_lowest_empty_level_from_the_upper_vacuum_eV": {"r²SCAN+rVV10": [-6.32, -4.19], "HSE06+rVV10": [-6.59, -4.11]}}, "free_atom_moment_muB": {"r²SCAN+rVV10": 1.0, "HSE06+rVV10": 1.0, "rev-vdW-DF2": 1.0, "RPBE": 1.0, "r²SCAN+rVV10 in VASP": 1.0}, "energies": {"barrier_from_above_eV": {"r²SCAN+rVV10": 2.66, "HSE06+rVV10": 2.6, "rev-vdW-DF2": 2.73, "RPBE": 2.92}, "binding_energy_eV": {"r²SCAN+rVV10": 1.67, "HSE06+rVV10": 1.58, "rev-vdW-DF2": 1.72, "RPBE": 1.28}, "top_over_the_free_atom_eV": {"r²SCAN+rVV10": 0.98, "HSE06+rVV10": 1.02, "rev-vdW-DF2": 1.01, "RPBE": 1.64, "r²SCAN+rVV10 in VASP": 0.98}, "deepest_minimum_over_the_solid_metal_eV": {"r²SCAN+rVV10": -0.75}, "top_over_the_solid_metal_eV": {"r²SCAN+rVV10": 1.9}}, "agreement": {"barrier_from_above": "The 4 functionals span 0.32 eV (12% of r²SCAN+rVV10's value), and agree on the sign.", "binding_energy": "The 4 functionals span 0.44 eV (26% of r²SCAN+rVV10's value), and agree on the sign.", "top_over_the_free_atom": "The 4 functionals span 0.66 eV (67% of r²SCAN+rVV10's value), and agree on the sign."}, "rates": {"about": "log₁₀ of the passages a second of an atom at the upper landing, by Arrhenius's law with an assumed, and not calculated, attempt frequency of 10¹³ per second. It leaves out getting away on the far side, and the atom's leaving by easier ways.", "at_100_C": {"r²SCAN+rVV10": -22.9, "HSE06+rVV10": -22.1, "rev-vdW-DF2": -23.9, "RPBE": -26.4, "spread_in_decades": 4.3}, "at_400_C": {"r²SCAN+rVV10": -6.9, "HSE06+rVV10": -6.5, "rev-vdW-DF2": -7.4, "RPBE": -8.9, "spread_in_decades": 2.4}}, "landing_from_above": {"height_A": 4.94, "nearest_neighbours_A": {"Se": [3.24, 3.25, 3.25]}, "guest_hirshfeld_moment_muB": 0.01, "guest_bader_charge_e": 0.88, "largest_move_of_a_sheet_atom_A": 0.09, "cell_moment_muB": {"r²SCAN+rVV10": 1.0, "HSE06+rVV10": 1.0, "rev-vdW-DF2": 0.9, "RPBE": 0.98}, "about_the_moments": "On the finer k-mesh r²SCAN+rVV10 gives the cell 0.55 μB, so these moments, and the splitting of any levels, come partly from the coarser one.", "highest_filled_and_lowest_empty_level_from_the_upper_vacuum_eV": {"r²SCAN+rVV10": [-3.31, -3.25], "HSE06+rVV10": [-3.36, -3.21]}}, "top_of_the_path": {"height_A": 0.69, "nearest_neighbours_A": {"Se": [3.0, 3.15], "In": [3.01, 3.03, 3.22, 3.25, 3.33]}, "guest_hirshfeld_moment_muB": 0.03, "guest_bader_charge_e": 0.72, "sheet_bonds_opened": ["In–Se from 2.64 to 4.96 Å"], "largest_move_of_a_sheet_atom_A": 1.73, "cell_moment_muB": {"r²SCAN+rVV10": 1.0, "HSE06+rVV10": 1.0, "rev-vdW-DF2": 1.0, "RPBE": 1.0, "r²SCAN+rVV10 in VASP": 1.0}, "highest_filled_and_lowest_empty_level_from_the_upper_vacuum_eV": {"r²SCAN+rVV10": [-5.09, -4.6], "HSE06+rVV10": [-5.21, -4.51]}, "energy_of_bending_the_sheet_alone_eV": 2.81}, "path": {"about": "From above to below, in r²SCAN+rVV10, without the finer mesh. Energies count from the landing from above, and the images' include the smearing's entropy.", "steps": [{"minimum_eV": 0.0, "height_A": 4.94, "nearest_neighbours_A": {"Se": [3.24, 3.25, 3.25]}}, {"hop": "climbed", "top_eV": 2.86, "images_height_A": [4.94, 5.1, 5.05, 4.13, 2.47, 1.1, 0.69, 0.24, 0.0], "images_eV": [0.0, 0.06, 0.56, 1.54, 2.72, 2.78, 2.86, 2.75, 2.4], "images_cell_moment_muB": [1.0, 1.0, 1.0, 1.0, 1.0, 1.0, 1.0, 1.0, 1.0]}, {"minimum_eV": 2.4, "height_A": 0.0, "nearest_neighbours_A": {"In": [3.05, 3.05, 3.05, 3.05, 3.05, 3.05], "Se": [3.35, 3.35, 3.35, 3.35, 3.35, 3.35]}}, {"hop": "a copy of another by symmetry", "top_eV": 2.86, "images_height_A": [-0.0, -0.24, -0.69, -1.1, -2.47, -4.13, -5.05, -5.1, -4.94], "images_eV": [2.4, 2.75, 2.86, 2.78, 2.72, 1.54, 0.56, 0.06, 0.0], "images_cell_moment_muB": [1.0, 1.0, 1.0, 1.0, 1.0, 1.0, 1.0, 1.0, 1.0]}, {"minimum_eV": 0.0, "height_A": -4.94, "nearest_neighbours_A": {"Se": [3.24, 3.25, 3.25]}}]}, "structures": {"about": "Cartesian positions in Å, from r²SCAN+rVV10, of the guest and of 24 of the sheet's atoms about its way.", "cell": [[16.03, 0.0, 0.0], [-8.015, 13.882, 0.0], [0.0, 0.0, 19.0]], "empty": ["In 0.00 2.31 1.39", "In 0.00 2.31 -1.39", "Se 2.00 1.16 2.67", "Se 2.00 1.16 -2.67", "Se 0.00 4.63 2.67", "Se 0.00 4.63 -2.67", "In 2.00 -1.16 1.39", "In 2.00 -1.16 -1.39", "Se 4.01 -2.31 2.67", "Se 4.01 -2.31 -2.67", "In 4.01 2.31 1.39", "In 4.01 2.31 -1.39", "Se -4.01 -2.31 2.67", "Se -4.01 -2.31 -2.67", "In -4.01 2.31 1.39", "In -4.01 2.31 -1.39", "Se -2.00 1.16 2.67", "Se -2.00 1.16 -2.67", "In 0.00 -4.63 1.39", "In 0.00 -4.63 -1.39", "In -2.00 -1.16 1.39", "In -2.00 -1.16 -1.39", "Se 0.00 -2.31 2.67", "Se 0.00 -2.31 -2.67"], "landing_from_above": ["K 0.00 0.00 4.88", "In 0.00 2.35 1.32", "In 0.00 2.32 -1.47", "Se 2.00 1.16 2.61", "Se 2.02 1.16 -2.70", "Se 0.00 4.61 2.68", "Se 0.00 4.65 -2.69", "In 2.04 -1.17 1.32", "In 2.01 -1.16 -1.47", "Se 3.99 -2.30 2.68", "Se 4.03 -2.33 -2.68", "In 4.06 2.35 1.39", "In 4.01 2.32 -1.41", "Se -3.99 -2.31 2.68", "Se -4.03 -2.33 -2.68", "In -4.07 2.35 1.39", "In -4.01 2.31 -1.41", "Se -2.00 1.16 2.60", "Se -2.02 1.16 -2.70", "In 0.00 -4.70 1.39", "In 0.00 -4.63 -1.41", "In -2.04 -1.18 1.32", "In -2.01 -1.16 -1.47", "Se 0.00 -2.31 2.60", "Se 0.00 -2.33 -2.70"], "top_of_the_path": ["K -0.54 0.75 0.68", "In 1.26 3.19 0.59", "In 0.14 2.53 -1.92", "Se 2.03 1.25 2.44", "Se 2.15 1.10 -2.87", "Se 0.05 4.57 2.53", "Se 0.03 4.90 -2.99", "In 2.09 -1.16 1.36", "In 2.01 -1.15 -1.44", "Se 3.99 -2.35 2.69", "Se 3.99 -2.33 -2.70", "In 4.18 2.33 1.33", "In 4.07 2.32 -1.48", "Se -4.33 -2.56 2.93", "Se -4.10 -2.34 -2.65", "In -4.00 2.20 1.63", "In -4.00 2.31 -1.17", "Se -2.35 0.87 3.07", "Se -2.02 1.04 -2.40", "In 0.00 -4.63 1.42", "In 0.00 -4.67 -1.35", "In -2.40 -1.37 1.75", "In -2.21 -1.36 -1.15", "Se -0.01 -2.27 2.61", "Se -0.12 -2.30 -2.51"]}, "notes_on_the_results": {"doubts": ["The finer k-mesh moved r²SCAN+rVV10's binding energy from 1.95 to 1.67 eV, so it probably depends on the cell's size too. On that mesh the guest leaves a band partly filled, which at this coverage costs an energy that a lone atom wouldn't pay."]}, "run_times": ["relaxation with r²SCAN+rVV10 in our DFT code (4 atoms): 9 s on 8 vCPUs (AMD EPYC).", "starting structures, relaxed by the learned potential PET-MAD-S 1.6 (64 atoms): 29 s on 4 vCPUs (AMD EPYC).", "r²SCAN+rVV10 relaxations in our DFT code, with searches for lower electronic states, 7 runs (64 to 65 atoms): 48 to 382 s each on 16 vCPUs (AMD EPYC, Intel Xeon).", "a search for resting places and paths, by the learned potential PET-MAD-S 1.6 (65 atoms): 467 s on 8 vCPUs (Intel Xeon).", "r²SCAN+rVV10 climbing elastic band in our DFT code, with a search for lower electronic states at its top (65 atoms): 1,679 s on 16 vCPUs (Intel Xeon).", "single points in our DFT code, with searches for lower electronic states, by r²SCAN+rVV10, rev-vdW-DF2, RPBE, 5 runs (1 to 65 atoms): 61 to 1,613 s each on 16 vCPUs (AMD EPYC, AMD EPYC 9755, Intel Xeon).", "HSE06+rVV10 single point in our DFT code, started from r²SCAN+rVV10's, with searches for lower electronic states, 2 runs (65 atoms): 23 to 36 s each on one H100.", "single points in our DFT code, with searches for lower electronic states, by r²SCAN+rVV10 (64 atoms): 99 s on 16 vCPUs (Intel Xeon).", "HSE06+rVV10 single point in our DFT code, started from r²SCAN+rVV10's, with searches for lower electronic states, 2 runs (1 to 64 atoms): 13 to 27 s each on one H200.", "r²SCAN+rVV10 relaxation of the solid metal in our DFT code (1 atoms): 17 s on 8 vCPUs (AMD EPYC)."]}